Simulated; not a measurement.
{"formula": "HfZrSi2", "space_group": "Pmc2_1", "property": "band gap", "method": {"name": "HSE06, without phonons or spin–orbit coupling, but for the values that name the coupling", "program": "dft", "known_error": "In our tests HSE06 closed several narrow gaps, of up to 0.3 eV, and an optical one of 0.75 eV. A zero can also be false where the real crystal has a lower symmetry."}, "values": {"band_gap_eV": 0.0, "band_gap_with_spin_orbit_eV": 0.0}, "structure": {"cell": {"a": 3.779, "b": 5.273, "c": 6.94}, "sites": [["Hf", "2a", 0, 0.1247, 0], ["Zr", "2b", 0.5, 0.3753, 0.3507], ["Si", "2a", 0, 0.3873, 0.6325], ["Si", "2b", 0.5, 0.111, 0.7185]], "relaxed_in": "r²SCAN", "starting_structure": "a calculated one from the Alexandria database"}, "ground_state": {"method": "r²SCAN", "program": "dft", "energy_above_hull_meV_per_atom": 2, "band_gap_eV": 0.0, "band_gap_with_spin_orbit_eV": 0.0, "magnetic_order": "none"}, "notes_on_the_results": {"notes": ["When HSE06 is made self-consistent with spin–orbit coupling, any gap is still under 0.05 eV."]}, "run_times": {"this_property": ["HSE06 single point with band energies (8 atoms, 108 k-points, bands at 13 k-points): 24 s on 16 vCPUs (AMD EPYC).", "HSE06+SOC single point with band energies (8 atoms, 108 k-points, bands at 2 k-points): 3.1 min on 16 vCPUs (AMD EPYC).", "Together these used 55 vCPU-minutes."]}}